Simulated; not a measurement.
{"formula": "Ni3PtCu", "space_group": "C2/m", "property": "electric field gradients and quadrupole couplings", "method": {"name": "r²SCAN", "program": "our DFT code", "known_error": "These runs use our DFT code's usual PAW data, as the ground state did."}, "notes": ["The gradients are for atoms at rest. Vzz is the tensor's principal value of largest size. A coupling is the size of eQVzz/h, for the isotope's tabulated quadrupole moment Q (Stone, IAEA, INDC(NDS)-0833, 2021). A site's number counts its element's sites in the structure's order.", "Spin–orbit coupling is left out, which can move the gradients at and beside Pt. In our tests it moved some heavy elements' by next to nothing, and Bi's in Bi₂Se₃ by over half.", "We haven't compared a gradient at Pt with measurement, so the known error doesn't cover it.", "The gradients are those of the magnetic state, whose order, uneven filling of the orbitals or slight distortion can give a site a gradient or an asymmetry that the structure's symmetry forbids. Where it makes a site's atoms differ, the largest is given. An NQR line leaves out the hyperfine field of that order, which would split it.", "The remaining notes are on the crystal's structure and ground state.", "r²SCAN can give a metal moments that are too large, or that the real one lacks, and can choose the wrong order."], "caution": "Some of these results are doubtful; see the notes after them.", "structure": {"cell": {"a": 7.786, "b": 5.018, "c": 6.385, "beta": 107.82}, "sites": [["Ni", "4e", 0.25, 0.25, 0], ["Ni", "8j", 0.1512, 0.2485, 0.604], ["Pt", "4i", 0.4456, 0, 0.7823], ["Cu", "4i", 0.0522, 0, 0.2115]], "relaxed_in": "r²SCAN", "starting_structure": "a calculated one from the Alexandria database"}, "values": {"sites": {"Ni1": {"Vzz_1e21_V_per_m2": -3.33, "asymmetry": 0.06, "isotope": "61Ni", "quadrupole_coupling_size_MHz": 13.0, "highest_NQR_line_MHz": 6.52}, "Ni2": {"Vzz_1e21_V_per_m2": -2.02, "asymmetry": 0.34, "isotope": "61Ni", "quadrupole_coupling_size_MHz": 7.92, "highest_NQR_line_MHz": 4.03}, "Pt": {"Vzz_1e21_V_per_m2": -5.13, "asymmetry": 0.09, "Vzz_axis": "along b (towards a neighbouring Cu)"}, "Cu": {"Vzz_1e21_V_per_m2": -2.12, "asymmetry": 0.16, "isotope": "63Cu", "quadrupole_coupling_size_MHz": 11.3, "highest_NQR_line_MHz": 5.65}}}, "ground_state": {"method": "r²SCAN", "program": "our DFT code", "energy_above_hull_meV_per_atom": 113, "magnetic_order": "ferromagnetic"}, "notes_on_the_results": {"notes": ["By Löwdin's projections in our DFT code, Pt's d orbitals hold 9.07 electrons, and dxy + dx²−y² − (dxz + dyz)/2 − dz² is −0.06, with z along the axis of Vzz. These counts move charge from anions to cations, so they compare only between sites with like neighbours, and to about 0.03 electron. A positive imbalance makes Vzz more positive, but uneven p orbitals, which aren't counted, often outweigh it.", "The gradient at Pt is what is left of large parts that cancel.", "The gradient at Ni1 and Ni2 is less sure than the known error says. In our repeats of gradients over 0.3 × 10²¹ V/m² that passed our other checks, our DFT code's and VASP's sizes differed by over a quarter at 17 of 48 sites of Ni, against 4% of the sites of most other elements.", "At Ni1, Ni2 and Cu, a coarser mesh of k-points may change the gradient by up to a quarter, or by 0.04 × 10²¹ V/m² where it is small."]}, "run_times": {"this_property": ["Our DFT code, r²SCAN single point with electric field gradients (10 atoms, 3,388 k-points, spin-polarised): 5.5 min on 16 vCPUs (Intel Xeon).", "Our DFT code, r²SCAN single point with electric field gradients on a coarser k-mesh as a check (10 atoms, 1,764 k-points, spin-polarised): 3.1 min on 16 vCPUs (Intel Xeon).", "Our DFT code, r²SCAN single point (10 atoms, 784 k-points, spin-polarised): 3.2 min on 16 vCPUs (Intel Xeon).", "Together these used 3.2 vCPU-hours."]}}